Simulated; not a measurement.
{"formula": "Rb2NaCeBr6", "space_group": "P2_1/c", "property": "Bader charges", "method": {"name": "r²SCAN+U (U = 1 eV on Ce), with Bader's analysis of the density", "program": "our DFT code", "known_error": "In our tests on over 100 crystals, our DFT code's and VASP's mean charges of an element differed by 0.01 e in the median, and by about 0.3 e at most, in perchlorates, where our DFT code's match a calculation with all the electrons."}, "notes": ["A Bader charge is not an oxidation state: in a salt it's usually smaller, and in an alloy it also counts how the atoms share the space.", "Our own script averages the atoms' charges, and gives any maximum of the density on a bond between two like atoms of a non-metal or metalloid to those atoms.", "The remaining notes are on the crystal's structure and ground state.", "In our tests on UO₂, CeO₂ and CeF₃, the gap in r²SCAN+U was about 1 to 3 eV too narrow (against the measured gaps in Chen and Kaltsoyannis, J. Phys. Chem. C 126, 11426, 2022; Lukens et al., Chemical Science, 2023; and Itoh et al., Journal of Luminescence, 2009).", "r²SCAN+U can choose the wrong magnetic order, or give one to a crystal that really has none."], "caution": "The crystal's structure or ground state is in some doubt; see the notes after the results.", "structure": {"cell": {"a": 7.828, "b": 8.238, "c": 13.672, "beta": 124.34}, "sites": [["Rb", "4e", 0.2254, 0.0718, 0.7489], ["Na", "2a", 0, 0, 0], ["Ce", "2d", 0.5, 0, 0.5], ["Br", "4e", 0.1515, 0.1965, 0.4538], ["Br", "4e", 0.2612, 0.7035, 0.4542], ["Br", "4e", 0.3416, 0.0203, 0.2502]], "relaxed_in": "r²SCAN+U (U = 1 eV on Ce)", "starting_structure": "a calculated one from the Alexandria database"}, "values": {"mean_charges_e": {"Rb": 0.87, "Na": 0.88, "Ce": 1.99, "Br": -0.77}, "mean_basin_volumes_Å3": {"Rb": 30.1, "Na": 9.8, "Ce": 20.8, "Br": 44.6}}, "ground_state": {"method": "r²SCAN+U", "program": "our DFT code", "energy_above_hull_meV_per_atom": 15, "magnetic_order": "ferromagnetic", "kind_of_order_is_decided_in_this_method": false}, "notes_on_the_results": {"notes": ["The remaining notes are on the crystal's structure and ground state.", "The magnetic order is undecided, since the lowest states are too close to rank with confidence. The spins lie 7.8 Å or more apart and hardly couple, so they would be paramagnetic at all but the lowest temperatures."]}, "run_times": {"this_property": ["Our DFT code, r²SCAN+U single point with Bader charges (20 atoms, 60 k-points, spin-polarised): 73 s on 16 vCPUs (Intel Xeon)."]}}